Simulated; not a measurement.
{"formula": "ZnAu2(CN)4", "space_group": "C2/c", "property": "Mössbauer parameters", "of": {"nucleus": "197Au"}, "method": {"name": "r²SCAN", "program": "dft", "known_error": "Those of linear gold(I) were 11 to 38% too small, and those of square-planar gold(III) up to 1.9 mm/s off, most of all where the measured one is near zero."}, "notes": ["Spin–orbit coupling is left out, which can move the gradients at and beside Au. In our tests it moved some heavy elements' by next to nothing, and Bi's in Bi₂Se₃ by over half.", "The line was fitted to shifts from −1.47 to +2.45 mm/s, so one outside that range may be further off.", "The remaining notes are on the crystal's structure and ground state.", "A real form can lie above another if it is made at high pressure or temperature. DFT can also misrank two forms, as r²SCAN puts rutile above anatase, and hcp Co above bcc.", "The gap in r²SCAN is typically 20 to 30% too narrow, by our tests.", "With spin–orbit coupling a gap in r²SCAN is usually too narrow, so it needn't be nearer the real one than the gap without."], "caution": "The crystal's structure or ground state is in some doubt; see the notes after the results.", "structure": {"cell": {"a": 9.993, "b": 10.683, "c": 15.686, "beta": 98.73}, "sites": [["Zn", "8f", 0.228, 0.4676, 0.2432], ["Au", "4a", 0, 0, 0], ["Au", "4c", 0.25, 0.25, 0], ["Au", "8f", 0.079, 0.3025, 0.5095], ["C", "8f", 0.0081, 0.3781, 0.0995], ["C", "8f", 0.0881, 0.0051, 0.3956], ["C", "8f", 0.1613, 0.2257, 0.6192], ["C", "8f", 0.2247, 0.3428, 0.8898], ["N", "8f", 0.0685, 0.4202, 0.1618], ["N", "8f", 0.1428, 0.0042, 0.3357], ["N", "8f", 0.2069, 0.1722, 0.681], ["N", "8f", 0.2131, 0.4003, 0.8266]], "relaxed_in": "r²SCAN", "starting_structure": "a measured one from the Crystallography Open Database"}, "values": {"sites": {"Au1": {"isomer_shift_mm_per_s": null, "quadrupole_splitting_mm_per_s": -9.29, "Vzz_1e21_V_per_m2": -87.5, "asymmetry": 0.06, "Vzz_axis": "towards a neighbouring C"}, "Au2": {"isomer_shift_mm_per_s": null, "quadrupole_splitting_mm_per_s": -9.23, "Vzz_1e21_V_per_m2": -87.0, "asymmetry": 0.06, "Vzz_axis": "towards a neighbouring C"}, "Au3": {"isomer_shift_mm_per_s": null, "quadrupole_splitting_mm_per_s": -9.33, "Vzz_1e21_V_per_m2": -88.0, "asymmetry": 0.02, "Vzz_axis": "towards a neighbouring C"}}}, "ground_state": {"method": "r²SCAN", "program": "dft", "energy_above_hull_meV_per_atom": 281, "magnetic_order": "none"}, "notes_on_the_results": {"notes": ["The parameters are for atoms at rest. Velocities are for the γ ray of 77.3 keV. The splitting has the sign of eQVzz, for the ground level's tabulated quadrupole moment Q of +547 mb (Stone, IAEA, INDC(NDS)-0833, 2021). A site's number counts its element's sites in the structure's order.", "At Au1 the isomer shift comes out as +4.10 mm/s.", "At Au2 the isomer shift comes out as +4.06 mm/s.", "At Au3 the isomer shift comes out as +4.14 mm/s.", "By Löwdin's projections in the DFT code, Au1's d orbitals hold 9.49 electrons, and dxy + dx²−y² − (dxz + dyz)/2 − dz² is +0.38, with z along the axis of Vzz; Au2's d orbitals hold 9.49 electrons, and dxy + dx²−y² − (dxz + dyz)/2 − dz² is +0.38, with z along the axis of Vzz; Au3's d orbitals hold 9.49 electrons, and dxy + dx²−y² − (dxz + dyz)/2 − dz² is +0.38, with z along the axis of Vzz. These counts move charge from anions to cations, so they compare only between sites with like neighbours, and to about 0.03 electron. A positive imbalance makes Vzz more positive, but uneven p orbitals, which aren't counted, often outweigh it.", "The isomer shift is against a source in Pt, from the density at the nucleus by a straight line that is fitted to the measured shifts of 12 sites. It misses those by nearly a fifth of their range, so the shift isn't given as a value.", "The remaining notes are on the crystal's structure and ground state.", "Another structure of this formula, one from the Materials Project in space group P6_222, lies 8 meV per atom below the crystal.", "The ground state's band edges weren't searched for again with spin–orbit coupling, so its gap with that may be too wide."]}, "run_times": {"this_property": ["r²SCAN single point with electric field gradients (44 atoms, 50 k-points): 49 s on 4 vCPUs (Intel Xeon).", "r²SCAN single point (44 atoms, 50 k-points): 31 s on 16 vCPUs (AMD EPYC).", "Together these used 12 vCPU-minutes."]}}